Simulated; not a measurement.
{"reaction": "NbF5 + H2 → NbHF4 + HF", "what": "Exchange of F in niobium pentafluoride with H2, in the gas", "about": "Each species is calculated as one uncharged molecule in vacuum, in its lowest form found, whatever its form in a real solid, liquid or vapour. Molecules are chosen to fill series, and some have never been made.", "series": ["Exchange of F in MF5 with H2, in the gas", "Exchange of X in NbX5 with H2, in the gas", "Exchange of F in NbF5 with a co-reactant, in the gas"], "method": {"program": "The DFT code, in Gaussian basis sets, with all electrons and scalar relativity (X2C).", "structures": "Shapes, conformers and spins were searched with the learned potential OrbMol-v2. The lowest few of each spin were then relaxed in PBE0-D3(BJ), which also gave the harmonic vibrations. That used x2c-TZVPPall on C and H, and the energies' basis on other atoms.", "energies": "Single points on those structures, each with a search for lower electronic states, in x2c-TZVPPall (quadruple zeta from K on) with added diffuse functions, and with no counterpoise correction. Open shells are unrestricted, and so is a singlet where that lowers it. Each species has the spin that is lowest in ωB97M-V, which is the main method. ωB97M(2) is a double hybrid.", "CCSD(T)": "On restricted Hartree–Fock orbitals, in x2c-TZVPPall, plus MP2's change on going to x2c-QZVPPall with added diffuse functions. Hf to Hg instead have cc-pwCVTZ-PP and cc-pwCVQZ-PP, with core potentials. The valence is correlated, with any shells just under it, and the rest is frozen. It isn't extrapolated to a complete basis.", "thermal_terms": "An ideal gas at 1 bar, of rigid rotors with PBE0-D3(BJ)'s unscaled harmonic vibrations. The entropy of modes under about 100 cm⁻¹ is damped by Grimme's formula. Only one conformer counts, so entropies and free energies of floppy molecules are rough. All the methods share these terms, and the spin–orbit shift.", "charges_and_bond_orders": "Intrinsic charges and spin populations come from the DFT code's own form of intrinsic atomic orbitals, and bond orders are Wiberg–Mayer indices in similar orbitals.", "spin_orbit_coupling": "Its shift is that of self-consistent two-component PBE0, in a triple-zeta basis with spin–orbit core potentials on heavy atoms. A light degenerate radical has its first-order lowering instead, and a free F, Cl or Br atom has its hydride's shift plus that lowering (an atom's from the DFT code's built-in PBE atom)."}, "check_against_measurements": "This reaction counts as unchecked, as the check had too few cases like it. On 30 measured exchange enthalpies (nearly all the mean, per ligand, of replacing all of a centre's halides, methyls or hydrides with HF or water), ωB97M-V is off by a mean of 5 kJ/mol (11%), and passes the marks that were set beforehand.", "check_of_the_search": "Of 139 random reactions that were searched again, with 2.5 times the effort and other random starts, 0 of 263 species and 2 of 32 saddles came out over 4 kJ/mol lower. The largest fall in a barrier was 41 kJ/mol (13%). The reaction enthalpies moved by a mean of 0.1 kJ/mol (0.04%). That leaves out 1 whose repeat hadn't ended.", "products_less_reactants": {"enthalpy_at_298_K_kJ_per_mol": {"ωB97M-V": 151.6, "PBE0-D3(BJ)": 146.6, "r²SCAN-D4": 168.7, "ωB97M(2)": 155.7, "CCSD(T)": 146.1}, "agreement": "The 5 values agree on its sign. They span 23 kJ/mol, or 15% of ωB97M-V's.", "its_parts_kJ_per_mol": {"ωB97M-V electronic energy": 142.2, "spin–orbit shift": -0.1, "PBE0-D3(BJ) zero-point energy": 12.0, "heating to 298 K": -2.5}, "PBE0-D3(BJ)_entropy_at_298_K_J_per_mol_K": 33, "ωB97M-V_Gibbs_energy_at_1_bar_kJ_per_mol": {"298 K": 142, "500 K": 135, "700 K": 129}, "D3(BJ)_dispersion's_part_of_PBE0's_value_kJ_per_mol": 0.5}, "barrier": {"path": "One step, in the reactant's spin, in which one molecule of the co-reactant binds to the centre, and passes a hydrogen to the leaving ligand's donor atom. No other mechanism was searched, and one may be faster.", "search": "It's the lowest found in 16 tries with the learned potential OrbMol-v2, refined in PBE0-D3(BJ). It was followed downhill to both sides in PBE0-D3(BJ) too.", "check_against_measurements": "This kind of step is unchecked, as the check had no such case. A check on 9 measured activation energies (of β-hydride elimination from alkyls of B, Al and Ga, and of the decay of SiH4, Si2H6 and GeH4) missed its marks, as only 5 gave a saddle in PBE0. With ωB97M-V added for such saddles, 9 of the same cases give one, and ωB97M-V is off by a mean of 10 kJ/mol (6.3%), and most on Si2H6, whose saddle lies under its products. Its changes between like molecules are 83% off, and too few are clear for a verdict.", "notes": ["In enthalpy the saddle lies below the separate products, so parting those takes more than this barrier."], "from_the_separate_reactants_to_the_saddle_without_tunnelling": {"enthalpy_at_298_K_kJ_per_mol": {"ωB97M-V": 150.1, "PBE0-D3(BJ)": 139.8, "r²SCAN-D4": 141.4, "ωB97M(2)": 152.7, "CCSD(T)": 152.0}, "agreement": "The 5 values agree on its sign. They span 13 kJ/mol, or 9% of ωB97M-V's.", "its_parts_kJ_per_mol": {"ωB97M-V electronic energy": 145.3, "spin–orbit shift": 0.0, "PBE0-D3(BJ) zero-point energy": 12.5, "heating to 298 K": -7.8}, "PBE0-D3(BJ)_entropy_at_298_K_J_per_mol_K": -109, "ωB97M-V_Gibbs_energy_at_1_bar_kJ_per_mol": {"298 K": 183, "500 K": 206, "700 K": 230}, "D3(BJ)_dispersion's_part_of_PBE0's_value_kJ_per_mol": -3.6}, "saddle_in_PBE0-D3(BJ)": {"imaginary_wavenumber_cm⁻¹": 791, "breaking": [{"bond": "H–H", "length_Å": 1.041, "order": 0.36}, {"bond": "Nb–F", "length_Å": 2.162, "order": 0.34}], "forming": [{"bond": "F–H", "length_Å": 1.132, "order": 0.38}, {"bond": "Nb–H", "length_Å": 1.914, "order": 0.45}], "moving_hydrogen's_intrinsic_charge_e": 0.33, "centre's_intrinsic_charge_e": 2.06, "atoms_Å": "Nb 0.000 0.000 0.000; F -0.615 0.689 1.585; F 0.641 -0.850 -1.882; F 0.132 -1.675 0.771; F 1.734 0.568 -0.069; F -0.914 1.309 -0.932; H -1.256 -1.023 -1.021; H -0.441 -1.105 -1.664"}}, "rates": {"method": "Transition-state theory for this one path, with no tunnelling or recrossing, for a free precursor molecule in 100 Pa of the co-reactant. It's capped where the step or its reverse would outrun the collisions of hard spheres 5 Å across. It's the forward rate alone, in the high-pressure limit, so a small molecule at a reactor's pressure can be far slower, and a surface far faster. The rates aren't checked against measurements, and an error of 10 kJ/mol changes one 8-fold at 300 °C. The methods share their entropies, whose error can be tenfold too, and isn't in the spread.", "200 °C": {"log10_of_the_rate_per_s": {"ωB97M-V": -12.4, "PBE0-D3(BJ)": -11.3, "r²SCAN-D4": -11.4, "ωB97M(2)": -12.7, "CCSD(T)": -12.6}, "spread_across_methods_in_powers_of_ten": 1.4, "in_ωB97M-V": {"set_by": "the saddle", "ΔH_kJ_per_mol": 147, "log10_of_the_prefactor_of_exp(−ΔH/RT)_per_s": 3.8}}, "300 °C": {"log10_of_the_rate_per_s": {"ωB97M-V": -9.5, "PBE0-D3(BJ)": -8.6, "r²SCAN-D4": -8.7, "ωB97M(2)": -9.7, "CCSD(T)": -9.7}, "spread_across_methods_in_powers_of_ten": 1.2, "in_ωB97M-V": {"set_by": "the saddle", "ΔH_kJ_per_mol": 146, "log10_of_the_prefactor_of_exp(−ΔH/RT)_per_s": 3.8}}, "400 °C": {"log10_of_the_rate_per_s": {"ωB97M-V": -7.5, "PBE0-D3(BJ)": -6.7, "r²SCAN-D4": -6.8, "ωB97M(2)": -7.7, "CCSD(T)": -7.6}, "spread_across_methods_in_powers_of_ten": 1.0, "in_ωB97M-V": {"set_by": "the saddle", "ΔH_kJ_per_mol": 145, "log10_of_the_prefactor_of_exp(−ΔH/RT)_per_s": 3.8}}}, "species": [{"species": "NbF5", "name": "niobium pentafluoride", "formula": "F5Nb", "spin": "singlet", "starts_relaxed": {"by the learned potential": 16, "by DFT, until clearly higher": 3}, "in_PBE0-D3(BJ)": {"bonds_to_the_centre": [{"ligand": "F", "count": 2, "distances_Å": {"Nb–F": 1.863}, "bond_order": 0.81, "relaxed_force_constant_N_per_m": 434, "ligand's_intrinsic_charge_e": -0.47}, {"ligand": "F", "count": 3, "distances_Å": {"Nb–F": 1.83}, "bond_order": 0.88, "relaxed_force_constant_N_per_m": 471, "ligand's_intrinsic_charge_e": -0.42}], "angles_degrees": {"F–Nb–F": [90, 120, 180]}, "centre's_charge_e": {"intrinsic": 2.21, "Bader": 3.12}, "dipole_moment_D": 0.01, "highest_filled_level_eV": -12.27, "orbital_gap_eV": 8.92, "zero_point_energy_kJ_per_mol": 29.9, "entropy_at_298_K_J_per_mol_K": 344, "strongest_harmonic_infrared_bands_[cm⁻¹,km/mol]": [[220, 48], [253, 23], [704, 383], [741, 467]], "atoms_Å": "Nb 0.000 0.000 0.000; F -0.650 0.677 1.609; F 0.649 -0.676 -1.610; F -0.356 -1.701 0.572; F 1.631 0.759 0.338; F -1.276 0.943 -0.912"}}, {"species": "H2", "name": "hydrogen", "formula": "H2", "smiles": "[H][H]", "spin": "singlet"}, {"species": "NbHF4", "name": "tetrafluorohydridoniobium", "formula": "HF4Nb", "spin": "singlet", "starts_relaxed": {"by the learned potential": 16, "by DFT, until clearly higher": 3}, "in_PBE0-D3(BJ)": {"bonds_to_the_centre": [{"ligand": "H", "count": 1, "distances_Å": {"Nb–H": 1.73}, "bond_order": 0.87, "relaxed_force_constant_N_per_m": 212, "ligand's_intrinsic_charge_e": -0.17}, {"ligand": "F", "count": 2, "distances_Å": {"Nb–F": 1.858}, "bond_order": 0.84, "relaxed_force_constant_N_per_m": 440, "ligand's_intrinsic_charge_e": -0.46}, {"ligand": "F", "count": 2, "distances_Å": {"Nb–F": 1.833}, "bond_order": 0.87, "relaxed_force_constant_N_per_m": 474, "ligand's_intrinsic_charge_e": -0.43}], "angles_degrees": {"F–Nb–F": [95, 124, 161], "F–Nb–H": [80, 118]}, "centre's_charge_e": {"intrinsic": 1.94, "Bader": 2.86}, "dipole_moment_D": 0.2, "highest_filled_level_eV": -9.83, "orbital_gap_eV": 6.83, "zero_point_energy_kJ_per_mol": 43.4, "entropy_at_298_K_J_per_mol_K": 334, "strongest_harmonic_infrared_bands_[cm⁻¹,km/mol]": [[220, 33], [707, 334], [723, 55], [782, 244], [1921, 139]], "atoms_Å": "Nb 0.000 0.000 0.000; H -1.157 -0.905 -0.913; F 1.139 -1.188 -0.863; F 0.729 1.491 -0.779; F -1.560 0.859 0.530; F 0.415 -0.597 1.683"}}, {"species": "HF", "name": "hydrogen fluoride", "formula": "HF", "smiles": "F", "spin": "singlet"}], "run_times": ["search over shapes, conformers and spins, with the learned potential OrbMol-v2, 4 runs (2 to 6 atoms): 10 to 17 s each on 4 vCPUs (AMD EPYC).", "PBE0-D3(BJ) relaxations and vibrations, in the DFT code, 4 runs (2 to 6 atoms): 3 to 213 s each on 4 vCPUs (AMD EPYC).", "single points in four functionals, with PBE0's charges and bond orders, in the DFT code, 5 runs (2 to 8 atoms): 9 to 46 s each on 4 vCPUs (AMD EPYC).", "PBE0 single points without and with spin–orbit coupling, in the DFT code, 5 runs (2 to 8 atoms): 3 to 7 s each on 4 vCPUs (AMD EPYC).", "CCSD(T) in a triple-zeta basis, and MP2 in a quadruple-zeta one, in the DFT code, 2 runs (6 atoms): 26 to 43 s each on 8 vCPUs (AMD EPYC).", "CCSD(T) in a triple-zeta basis, and MP2 in a quadruple-zeta one, in the DFT code, 2 runs (2 atoms): 3 s each on 4 vCPUs (AMD EPYC).", "search for the saddle point, with the learned potential OrbMol-v2 (8 atoms): 99 s on 4 vCPUs (AMD EPYC).", "PBE0-D3(BJ) saddle search and vibrations, in the DFT code (8 atoms): 292 s on 4 vCPUs (AMD EPYC).", "CCSD(T) in a triple-zeta basis, and MP2 in a quadruple-zeta one, in the DFT code (8 atoms): 34 s on 16 vCPUs (AMD EPYC)."]}